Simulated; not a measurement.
{"formula": "Na3Sr3GaP4", "space_group": "P6_3mc", "property": "relaxed structure and formation energy", "method": {"name": "r²SCAN+rVV10", "program": "dft", "known_error": "On compounds with a large volume per atom in our tests, it missed measured formation enthalpies by 0.06 eV per atom and volumes by 1.7% on average. Its competing phases and elements may have used any of our builds. Put on one zero, their energies agreed within 0.13 meV per atom in nine of ten, but about one magnetic run in fifty ended in another state."}, "notes": ["A learned potential took the relaxation's first steps, and DFT finished it. No distortion of lower symmetry was looked for, except any that an order of spins or orbitals brings, so the crystal may be unstable against one.", "The hull is built from a list of measured and predicted phases of these elements, in the same method. Most of those were relaxed by a learned potential and then loosely by DFT, which in a few left the potential's cell as it was.", "A label such as P1 counts that element's sites, in the structure's order.", "Our list of phases has no other structure of this formula, so none was compared."], "caution": "Some of these results are doubtful; see the notes after them.", "structure": {"cell": {"a": 9.335, "c": 7.356}, "sites": [["Na", "6c", 0.1342, 0.8658, 0], ["Sr", "6c", 0.4775, 0.5225, 0.3311], ["Ga", "2b", "1/3", "2/3", 0.7061], ["P", "2b", "1/3", "2/3", 0.0445], ["P", "6c", 0.1904, 0.8096, 0.6117]], "relaxed_in": "r²SCAN+rVV10", "before_relaxation": {"source": "a measured one from the Crystallography Open Database", "space_group": "P6_3mc", "cell": {"a": 9.373, "c": 7.371}, "sites": [["Na", "6c", 0.1345, 0.8655, 0], ["Sr", "6c", 0.4773, 0.5227, 0.329], ["Ga", "2b", "1/3", "2/3", 0.706], ["P", "2b", "1/3", "2/3", 0.0415], ["P", "6c", 0.191, 0.809, 0.6075]]}}, "values": {"formation_energy_eV_per_atom": -0.962, "energy_above_hull_meV_per_atom": 0, "cohesive_energy_eV_per_atom": 3.37, "band_gap_eV": 1.01, "gap_is_direct": true, "least_direct_gap_eV": 1.01, "density_g_per_cm3": 3.14, "volume_Å3_per_atom": 25.23, "magnetic_order": "none", "dimensions_of_bonding": 3, "is_polar": true, "nearest_neighbours_Å": {"Ga–P": 2.41, "Na–P": 2.86, "Sr–P": 3.11}, "neighbours": {"Na": "4 P (2 at 2.86, 1 at 3.00 and 1 at 3.24 Å) [NaP₄, with angles of 78, 101, 110 and 138°]", "Sr": "6 P at 3.11 to 3.44 Å, 1 Ga at 3.19 Å and 2 Na at 3.38 Å [SrP₆ octahedron, uneven bonds, angles 73 to 100°]", "Ga": "4 P (3 at 2.41 and 1 at 2.49 Å) [GaP₄ tetrahedron]", "P1": "1 Ga at 2.49 Å, 6 Sr (3 at 3.14 and 3 at 3.44 Å) and 3 Na at 3.24 Å", "P2": "1 Ga at 2.41 Å, 3 Na (2 at 2.86 and 1 at 3.00 Å) and 4 Sr (2 at 3.11 and 2 at 3.20 Å)"}, "shortest_distances_of_other_pairs_Å": {"Sr–Sr": 3.75, "Na–Na": 3.76, "Na–Ga": 3.88}, "lowest_mixture_of_other_formulas": [{"formula": "Sr3GaP3", "space_group": "Cmce", "share_of_atoms": 0.424, "formation_energy_eV_per_atom": -1.195}, {"formula": "Na6GaP3", "space_group": "P1", "share_of_atoms": 0.303, "formation_energy_eV_per_atom": -0.529, "structure_is_from": "the Materials Project"}, {"formula": "NaSrP", "space_group": "P-62m", "share_of_atoms": 0.273, "formation_energy_eV_per_atom": -0.997, "structure_is_from": "the Materials Project"}], "energy_above_that_mixture_meV_per_atom": -23}, "measured": ["Measured at an unlisted temperature: a = 9.373 Å and c = 7.371 Å (Zeitschrift für Kristallographie 211, 479, 1996; COD 8103908). The relaxed volume is 1.0% smaller. In the measured cell, the relaxed fractional coordinates put every atom within 0.02 Å of its measured place.", "Measured: volume 25.49 Å³/atom (diffraction)."], "notes_on_the_results": {"notes": ["Through its 4 P, Na shares faces with 2 Sr, edges with 2 Sr and 1 Ga, and corners with 8 Na (Na–P–Na 82 to 119°), 8 Sr and 2 Ga. Through its 6 P, Sr shares faces with 2 Na, 2 Sr and 1 Ga, edges with 2 Na, 4 Sr and 1 Ga, and corners with 8 Na, 8 Sr (Sr–P–Sr 130 to 142°) and 1 Ga. Through its 4 P, Ga shares faces with 3 Sr, edges with 3 Na and 3 Sr, and corners with 6 Na and 3 Sr.", "The formation energy is relative to bcc Na, fcc Sr (ferromagnetic in r²SCAN+rVV10, unlike the real metal; the moments lower that metal by about 8 meV per Sr atom), α-Ga and black P (measured enthalpies usually start from red P or else from white P, which lies higher).", "The relaxed crystal is itself among the listed phases, one from the Materials Project, and the Materials Project or the COD lists a sample in its space group.", "No moments survive from a start with parallel spins.", "The band gap is direct, at Γ.", "At its size, the gap in r²SCAN+rVV10 is typically 20 to 40% too narrow, by our tests, and can be under half the real one."]}, "run_times": {"relaxation_and_ground_state": ["r²SCAN+rVV10 single point, 2 runs (22 atoms): 22 s (3×3×3 k-mesh, spin-polarised) and 26 s (80 k-points) on 4 vCPUs.", "r²SCAN+rVV10 relaxation (22 atoms, 3×3×3 k-mesh, 5 steps): 20 s on 4 vCPUs (Intel Xeon 6975P-C).", "r²SCAN+rVV10 single point with band energies, 2 runs (22 atoms, 3×3×3 k-mesh): 18 s (bands at 3 k-points) and 34 s (bands at 40 k-points) on 4 vCPUs (AMD EPYC).", "Together these used 8.0 vCPU-minutes."]}}